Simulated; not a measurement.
{"formula": "BaZnFeF7", "space_group": "P2_1/c", "property": "electric field gradients and quadrupole couplings", "method": {"name": "r²SCAN+U (U = 2.5 eV on Fe)", "program": "dft", "known_error": "In our tests on 74 crystals, none a known magnet or with a U, 83 quadrupole couplings lay typically 10% from the measured ones, but small ones can be far off, and in four salts with nearly degenerate d orbitals Fe's Mössbauer splittings were mostly 1.6 to 3 times too large."}, "notes": ["The gradients are for atoms at rest. Vzz is the tensor's principal value of largest size. A coupling is the size of eQVzz/h, for the isotope's tabulated quadrupole moment Q (Stone, IAEA, INDC(NDS)-0833, 2021). A site's number counts its element's sites in the structure's order.", "The gradients are those of the magnetic state, whose order, uneven filling of the orbitals or slight distortion can give a site a gradient or an asymmetry that the structure's symmetry forbids. Where it makes a site's atoms differ, the largest is given. An NQR line leaves out the hyperfine field of that order, which would split it.", "The remaining notes are on the crystal's structure and ground state.", "In our tests on five chlorides and bromides, the gap in r²SCAN with a U was up to 1.5 eV too narrow. We have tested no fluoride, whose gap may be several eV too narrow.", "r²SCAN+U can choose the wrong magnetic order, or give one to a crystal that really has none."], "caution": "Some of these results are doubtful; see the notes after them.", "values": {"sites": {"Ba": {"Vzz_1e21_V_per_m2": -5.08, "asymmetry": 0.81, "isotope": "137Ba", "quadrupole_coupling_size_MHz": 29.0, "highest_NQR_line_MHz": 16.0}, "Zn": {"Vzz_1e21_V_per_m2": -4.31, "asymmetry": 0.11, "Vzz_axis": "towards a neighbouring F", "isotope": "67Zn", "quadrupole_coupling_size_MHz": 12.7, "highest_NQR_line_MHz": 3.81}, "Fe": {"Vzz_1e21_V_per_m2": -1.94, "asymmetry": 0.19}, "F1": {"Vzz_1e21_V_per_m2": 5.25, "asymmetry": 0.64}, "F2": {"Vzz_1e21_V_per_m2": 6.72, "asymmetry": 0.46}, "F3": {"Vzz_1e21_V_per_m2": 7.61, "asymmetry": 0.73}, "F4": {"Vzz_1e21_V_per_m2": 7.49, "asymmetry": 0.14}, "F5": {"Vzz_1e21_V_per_m2": 7.77, "asymmetry": 0.82}, "F6": {"Vzz_1e21_V_per_m2": 6.68, "asymmetry": 0.36}, "F7": {"Vzz_1e21_V_per_m2": -4.61, "asymmetry": 0.84}}}, "structure": {"cell": {"a": 5.573, "b": 9.926, "c": 9.554, "beta": 92.85}, "sites": [["Ba", "4e", 0.2394, 0.1813, 0.0015], ["Zn", "4e", 0.2006, 0.6027, 0.8102], ["Fe", "4e", 0.3028, 0.609, 0.1877], ["F", "4e", 0.0239, 0.7095, 0.247], ["F", "4e", 0.1104, 0.5412, 0.6255], ["F", "4e", 0.1338, 0.0509, 0.6278], ["F", "4e", 0.2433, 0.6917, 0.001], ["F", "4e", 0.3864, 0.0572, 0.3783], ["F", "4e", 0.3904, 0.5404, 0.367], ["F", "4e", 0.4779, 0.7222, 0.7474]], "relaxed_in": "r²SCAN+U (U = 2.5 eV on Fe)", "starting_structure": "a measured one from the Crystallography Open Database"}, "ground_state": {"method": "r²SCAN+U", "program": "dft", "energy_above_hull_meV_per_atom": 0, "magnetic_order": "antiferromagnetic", "kind_of_order_is_decided_in_this_method": false}, "notes_on_the_results": {"notes": ["Among the atoms of Zn, Vzz lies along 2 different directions.", "Where the asymmetry is near 1, Vzz's sign and axis say little.", "The remaining notes are on the crystal's structure and ground state.", "The magnetic order is undecided, since the lowest states are too close to rank with confidence."]}, "run_times": {"this_property": ["r²SCAN+U single point with electric field gradients (40 atoms, 84 k-points, spin-polarised): 73 s on 16 vCPUs (AMD EPYC)."]}}